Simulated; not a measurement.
{"formula": "Tl2MoI4Cl2", "space_group": "P-1", "property": "Bader charges", "method": {"name": "r²SCAN+U+rVV10 (U = 2.7 eV on Mo), with Bader's analysis of the density", "program": "our DFT code", "known_error": "In our tests on over 100 crystals, our DFT code's and VASP's mean charges of an element differed by 0.01 e in the median, and by about 0.3 e at most, in perchlorates, where our DFT code's match a calculation with all the electrons."}, "notes": ["Sites are numbered by element in the order of the structure's list, and are given only where an element's atoms differ by 0.05 e or more.", "A Bader charge is not an oxidation state: in a salt it's usually smaller, and in an alloy it also counts how the atoms share the space.", "Our own script averages the atoms' charges, and gives any maximum of the density on a bond between two like atoms of a non-metal or metalloid to those atoms.", "The values leave out spin–orbit coupling.", "The remaining notes are on the crystal's structure and ground state.", "r²SCAN+U+rVV10 can choose the wrong magnetic order, or give one to a crystal that really has none."], "caution": "The crystal's structure or ground state is in some doubt; see the notes after the results.", "values": {"mean_charges_e": {"Tl": 0.67, "Mo": 1.43, "I": -0.36, "Cl": -0.67}, "charges_of_unlike_sites_e": {"I1": -0.24, "I2": -0.47}, "mean_basin_volumes_Å3": {"Tl": 31.1, "Mo": 15.7, "I": 42.1, "Cl": 28.3}}, "structure": {"cell": {"a": 6.224, "b": 6.914, "c": 7.438, "alpha": 105.81, "beta": 93.45, "gamma": 98.63}, "sites": [["Tl", "2i", 0.1663, 0.7501, 0.4338], ["Mo", "1a", 0, 0, 0], ["I", "2i", 0.2057, 0.6554, 0.9436], ["I", "2i", 0.3057, 0.2229, 0.3141], ["Cl", "2i", 0.229, 0.1237, 0.7843]], "relaxed_in": "r²SCAN+U+rVV10 (U = 2.7 eV on Mo)", "starting_structure": "a calculated one from the Alexandria database"}, "ground_state": {"method": "r²SCAN+U+rVV10", "program": "our DFT code", "energy_above_hull_meV_per_atom": 67, "magnetic_order": "antiferromagnetic", "kind_of_order_is_decided_in_this_method": false}, "notes_on_the_results": {"notes": ["The remaining notes are on the crystal's structure and ground state.", "The crystal's relaxation began in space group C2/m with 9 atoms in the primitive cell, and didn't keep that symmetry.", "The magnetic order is undecided, since the lowest states are too close to rank with confidence.", "The gap depends on the order: in r²SCAN+U+rVV10 and on the same k-points, another state, with a net moment of 2.0 μB per formula unit, has a gap that is 0.07 eV narrower.", "Against the structure on which the magnetic orders were first compared, the lowest one's relaxation strains the crystal by up to 10.6% and shifts atoms by up to 0.80 Å.", "The gap in r²SCAN+U+rVV10 may be too narrow, but a U on Mo or W can also open a gap in a crystal that is really a metal."]}, "run_times": {"this_property": ["Our DFT code, r²SCAN+U+rVV10 single point with Bader charges (18 atoms, 72 k-points, spin-polarised): 2.7 min on 16 vCPUs (Intel Xeon)."]}}